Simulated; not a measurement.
{"formula": "Nb2WB2", "space_group": "P4/mbm", "property": "plasma frequency and Fermi velocity", "method": {"name": "r²SCAN", "program": "The DFT code and BoltzTraP2 26.3.1", "known_error": "In our tests on 28 metals, its plasma frequencies missed the measured ones by 13% in the median and were mostly too high, most of all in the magnets Fe and FeSn, at 1.7 and 2.6 times the measured."}, "notes": ["BoltzTraP2 interpolated the bands from 2640 irreducible k-points. The sums over the Fermi surface are at 300 K, without spin–orbit coupling. The plasma frequency is Drude's, unscreened. All electrons are taken to have one mean free path λ, which isn't calculated. Correlations that make electrons heavier are left out."], "structure": {"cell": {"a": 6.11, "c": 3.284}, "sites": [["Nb", "4g", 0.1778, 0.6778, 0], ["W", "2b", 0, 0, 0.5], ["B", "4h", 0.3901, 0.8901, 0.5]], "relaxed_in": "r²SCAN", "starting_structure": "a calculated one from the Alexandria database"}, "values": {"plasma_frequency_eV": 3.49, "rms_fermi_velocity_1e5_m_per_s": 4.83, "resistivity_times_mean_free_path_1e-16_ohm_m2": 20.8, "lowest_plasma_frequency_eV": 3.2, "highest_plasma_frequency_eV": 4.01, "resistivity_times_mean_free_path_along_best_axis_1e-16_ohm_m2": 15.1, "resistivity_times_mean_free_path_along_worst_axis_1e-16_ohm_m2": 25.6}, "ground_state": {"method": "r²SCAN", "program": "dft", "energy_above_hull_meV_per_atom": 0, "magnetic_order": "none"}, "notes_on_the_results": {"notes": ["The plasma frequency is 3.20 eV in the ab plane and 4.01 along c, with a root mean square of 3.49. On their own k-mesh, these sums have 0.24 states per eV and atom at the Fermi level.", "The resistivity times λ is 25.6 × 10⁻¹⁶ Ω m² in the ab plane and 15.1 along c, with a harmonic mean of 20.8."]}, "run_times": {"this_property": ["r²SCAN single point with band energies (10 atoms, 350 k-points, bands at 74 k-points): 12 s on 4 vCPUs (AMD EPYC).", "r²SCAN single point with band energies, 9 runs (10 atoms, 350 k-points): from 8 s (bands at 165 k-points) to 20 s (bands at 1,044 k-points) on 16 vCPUs (AMD EPYC), summing to 1.9 min.", "BoltzTraP2, band interpolation and Boltzmann transport, 5 runs (10 atoms, 6 bands): from 5 s (165 irreducible k-points) to 56 s (2,640 irreducible k-points) on 4 vCPUs (Intel Xeon), summing to 91 s.", "Together these used 37 vCPU-minutes."]}}